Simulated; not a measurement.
{"formula": "La2MgPt4Zn3", "space_group": "P-4m2", "property": "Bader charges", "method": {"name": "r²SCAN, with Bader's analysis of the density", "program": "our DFT code", "known_error": "In our tests on over 100 crystals, our DFT code's and VASP's mean charges of an element differed by 0.01 e in the median, and by about 0.3 e at most, in perchlorates, where our DFT code's match a calculation with all the electrons."}, "notes": ["Sites are numbered by element in the order of the structure's list, and are given only where an element's atoms differ by 0.05 e or more.", "A Bader charge is not an oxidation state: in a salt it's usually smaller, and in an alloy it also counts how the atoms share the space.", "Our own script averages the atoms' charges, and gives any maximum of the density on a bond between two like atoms of a non-metal or metalloid to those atoms.", "Electrons between the atoms, as in an electride, count as an atom's unless the density has a maximum there.", "The values leave out spin–orbit coupling."], "values": {"mean_charges_e": {"La": 1.66, "Mg": 1.55, "Pt": -1.38, "Zn": 0.21}, "charges_of_unlike_sites_e": {"Pt1": -0.88, "Pt2": -0.89, "Pt3": -1.87, "Zn1": 0.11, "Zn2": 0.26}, "mean_basin_volumes_Å3": {"La": 21.4, "Mg": 6.2, "Pt": 26.1, "Zn": 14.1}}, "structure": {"cell": {"a": 4.193, "c": 11.123}, "sites": [["La", "2g", 0, 0.5, 0.262], ["Mg", "1a", 0, 0, 0], ["Pt", "1c", 0.5, 0.5, 0.5], ["Pt", "1d", 0, 0, 0.5], ["Pt", "2g", 0, 0.5, 0.8541], ["Zn", "1b", 0.5, 0.5, 0], ["Zn", "2g", 0, 0.5, 0.6267]], "relaxed_in": "r²SCAN", "starting_structure": "a calculated one from the Alexandria database"}, "ground_state": {"method": "r²SCAN", "program": "our DFT code", "energy_above_hull_meV_per_atom": 40, "magnetic_order": "none"}, "run_times": {"this_property": ["Our DFT code, r²SCAN single point with Bader charges (10 atoms, 432 k-points): 42 s on 4 vCPUs (AMD EPYC)."]}}